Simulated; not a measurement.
{"formula": "BaPdAs2", "space_group": "Cmcm", "property": "orbital make-up of the electronic states", "method": {"name": "r²SCAN, with Löwdin's projections of the states", "program": "our DFT code", "known_error": "In our tests on 61 crystals, our DFT code and VASP agreed within 0.05 eV on a centre and 1 point on a share nine times in ten, but another choice of orbitals often changes a share by 10 to 60% of itself, and typically moves a centre by 0.1 eV, or by 0.3 for an early metal's d and 0.7 for a metal's p."}, "notes": ["Our DFT code projects the states on free atoms' orbitals, made orthogonal by Löwdin's method, and our own script averages over energy, so counts and shares are approximate.", "A shell's centre is the mean energy of the middle 80% of its filled states, over all its element's atoms, and its marks are the means around their 10% and 90% points. Its count includes its share of the bonds, so a formally empty shell has one too.", "Energies are from the Fermi level, and states are counted down to −12 eV, or −17 for Ba 5p, As 4s and As 4p. A shell may have gaps between its marks, so its centre is a mean and needn't be a level. Weight in a distant band can pull a mark far out, and the centre too.", "Densities of states are of both spins, and are converged to about 5%, except beside narrow peaks and in dips. Those at the Fermi level are averaged over about 0.1 eV, so beside a steep edge they take in its tail.", "The rest of the states lies in shells that aren't named, such as most elements' outer s, or in no orbital, as between the atoms. Most metals' empty p shells aren't projected on, so their neighbours' counts and shares take in part of that weight.", "The empty d shell of Ba is projected on for the shares, and not for the counts.", "The d shell of Ba is wide enough to take in part of the neighbours' states, so its weight at the Fermi level can be too high.", "These states are calculated without spin–orbit coupling, which would split Ba 5p."], "structure": {"cell": {"a": 4.727, "b": 17.346, "c": 4.609}, "sites": [["Ba", "4c", 0, 0.1055, 0.25], ["Pd", "4c", 0, 0.3126, 0.25], ["As", "4c", 0, 0.4618, 0.25], ["As", "4c", 0, 0.7498, 0.25]], "relaxed_in": "r²SCAN", "starting_structure": "a calculated one from the Materials Project"}, "values": {"filled_shells": {"Ba 5p": {"electrons_per_atom": 6.0, "centre_eV": -13.38, "lower_mark_eV": -13.8, "upper_mark_eV": -12.1}, "Pd 4d": {"electrons_per_atom": 9.2, "centre_eV": -3.33, "lower_mark_eV": -4.8, "upper_mark_eV": -1.6}, "As 4s": {"electrons_per_atom": 1.8, "centre_eV": -10.81, "lower_mark_eV": -12.9, "upper_mark_eV": -5.4}, "As 4p": {"electrons_per_atom": 3.9, "centre_eV": -2.99, "lower_mark_eV": -6.2, "upper_mark_eV": -0.7}}, "states_at_the_fermi_level_per_eV_per_atom": 0.3, "mean_states_per_eV_per_atom_in_ranges_from_the_fermi_level": {"−1.5 to 0 eV": 0.55, "−0.3 to 0 eV": 0.39, "0 to 0.3 eV": 0.26, "0 to 1.5 eV": 0.32}, "shares_at_the_fermi_level_percent": {"As 4p": 57, "Pd 4d": 20, "Ba 5d": 14, "As 4s": 4, "the rest": 5}, "states_at_the_fermi_level_per_eV_per_atom_of_its_element": {"Ba 5d": 0.16, "Pd 4d": 0.24, "As 4s": 0.025, "As 4p": 0.34}}, "ground_state": {"method": "r²SCAN", "program": "our DFT code", "energy_above_hull_meV_per_atom": 0, "magnetic_order": "none"}, "notes_on_the_results": {"notes": ["Within 1.5 eV of the Fermi level the density of states, per eV and atom and averaged over about 0.1 eV, is highest (0.80) at the lower end of that range. Within 1.5 eV of the Fermi level it is lowest (0.25) at +0.15 eV."]}, "run_times": {"this_property": ["Our DFT code, r²SCAN single point with density of states, 2 runs (8 atoms, 8×8×8 k-mesh, 3,150-point k-mesh for the density of states): 22 to 42 s each on 16 vCPUs.", "Of these, the runs added for the analysis of the shells used 11 vCPU-minutes.", "Of these, the runs added for the analysis of the Fermi level used 5.9 vCPU-minutes."]}}